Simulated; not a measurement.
{"material": "amorphous Hf₀.₇In₀.₃O₁.₈₅ on 4H-SiC", "family": "amorphous insulators on GaN and silicon carbide", "design": {"channel": "4H-SiC", "host": "Hf", "guest": "In", "share": 0.3, "nitrogen": 0}, "what": "one cell of amorphous Hf₀.₇In₀.₃O₁.₈₅", "formula": "Hf28In12O74", "method": "Quenched from the melt with the learned potential PET-MAD, which also gave the vibrations, and relaxed with its cell in r²SCAN (our DFT code). The gap with vibrations is from one snapshot, so its difference from the gap at rest is noisy. A gap is at Γ. It passes over one filled level for every 20 anions, and up to as many empty ones that are spread over fewer than ten atoms. The optical permittivity is from r²SCAN in VASP.", "check_against_measurements": {"summary": "Barriers for holes were compared with 18 photoemission values from three groups, mostly of simple oxides on GaN. A change of insulator within one group's values was 0.63 eV off, against 1.03 eV for predicting no change, but among the metal oxides alone it was hardly better than predicting no change. Barriers for electrons failed the same check (1.6 eV off, no better than no change), and oxynitrides, the interface's own dipole and the other properties are unchecked.", "properties": {"barrier for holes": {"bar": "missed, with an error in a change of 0.63 eV, where 0.5 was allowed and predicting no change gives 1.03", "least_change_taken_as_resolved": "0.65 eV"}}, "failed": {"barrier for electrons": "an error in a change of 1.63 eV, against a bar of 0.50 and 1.60 for predicting no change"}}, "known_limit": "Against 12 measured cases on GaN and SiC, ten of this method's conduction edges were within about 0.8 eV, as often high as low. MgO's was about 3 eV too low, and that of an oxide of Al and Ti 1.5 eV too high. So a change in the barrier for electrons between insulators was no better than predicting none.", "caveats": ["By our own rule, a cell is partly crystallised if its cations' strongest Bragg peak is over half a perfect crystal's. Glassy ones have 0.15 to 0.4 of it, and some lie between.", "The hybrid's gaps of these glasses can miss those of real films by about 2 eV either way. Silica's is 9.9 eV against a measured 8.9 (Afanas'ev and Stesmans, 2000), and MgO's barriers on GaN are 2.3 eV for holes and 0.1 for electrons, against a measured 1.2 and 2.8 (Supardan and colleagues, 2019)."], "quench_ps": 14.4, "partly_crystallised": false, "density_g_cm3": 8.08, "optical_permittivity_zz": 4.025, "gap_ev": {"r2scan": 3.205, "hse06": 4.223, "dielectric_dependent_pbe0": 4.953, "dielectric_dependent_pbe0_with_vibrations": 4.66}, "cations": {"Hf": {"anions_around": 6.357, "median_bond_angstrom": 2.094}, "In": {"anions_around": 5.333, "median_bond_angstrom": 2.154}}, "largest_force_left_ev_angstrom": 0.044, "structure_from_learned_potential": {"lattice_angstrom": [[11.591, 0.0, 0.0], [0.0, 11.591, 0.0], [0.0, 0.0, 11.591]], "sites_fractional": [["Hf", 0.7732, 0.3968, 0.3638], ["O", 0.9225, 0.9536, 0.8227], ["O", 0.9953, 0.5896, 0.2151], ["O", 0.0386, 0.2456, 0.8336], ["O", 0.5509, 0.7888, 0.8194], ["O", 0.3923, 0.7635, 0.2647], ["Hf", 0.4251, 0.6847, 0.4463], ["Hf", 0.122, 0.0828, 0.4056], ["O", 0.6993, 0.3272, 0.7685], ["In", 0.662, 0.7748, 0.9683], ["O", 0.305, 0.2478, 0.0657], ["O", 0.9627, 0.0506, 0.3347], ["In", 0.5194, 0.3922, 0.7791], ["In", 0.1802, 0.6971, 0.8836], ["O", 0.8849, 0.5011, 0.0445], ["O", 0.8047, 0.6174, 0.6313], ["O", 0.7513, 0.1108, 0.1801], ["In", 0.9361, 0.1375, 0.1829], ["O", 0.9946, 0.7099, 0.9253], ["O", 0.1495, 0.2504, 0.3602], ["Hf", 0.3151, 0.8988, 0.337], ["Hf", 0.0142, 0.4224, 0.1466], ["O", 0.2564, 0.7369, 0.4434], ["O", 0.5792, 0.7038, 0.3645], ["Hf", 0.1319, 0.9337, 0.114], ["Hf", 0.2773, 0.4703, 0.3085], ["O", 0.7765, 0.2192, 0.3819], ["O", 0.6962, 0.0328, 0.4417], ["O", 0.9483, 0.2782, 0.0746], ["O", 0.1076, 0.4667, 0.9924], ["O", 0.7709, 0.7317, 0.8305], ["O", 0.6514, 0.4122, 0.4956], ["O", 0.2317, 0.6179, 0.222], ["O", 0.2614, 0.1732, 0.5719], ["Hf", 0.4808, 0.9462, 0.1093], ["In", 0.1394, 0.8022, 0.5811], ["O", 0.3093, 0.0803, 0.3569], ["O", 0.8106, 0.5837, 0.3938], ["O", 0.1489, 0.8819, 0.2941], ["Hf", 0.1867, 0.228, 0.7207], ["Hf", 0.0039, 0.0804, 0.8928], ["O", 0.1606, 0.9993, 0.9521], ["In", 0.0736, 0.4297, 0.8088], ["O", 0.232, 0.7862, 0.0395], ["O", 0.5062, 0.7701, 0.068], ["O", 0.6331, 0.9539, 0.9903], ["Hf", 0.8616, 0.0912, 0.4723], ["Hf", 0.7141, 0.6591, 0.2728], ["O", 0.4119, 0.5151, 0.4194], ["O", 0.8804, 0.3907, 0.5167], ["Hf", 0.4927, 0.3474, 0.4618], ["Hf", 0.259, 0.9819, 0.8122], ["Hf", 0.6841, 0.1279, 0.024], ["In", 0.6254, 0.8752, 0.4199], ["O", 0.4038, 0.979, 0.9367], ["Hf", 0.8605, 0.7301, 0.4937], ["O", 0.6794, 0.3071, 0.0324], ["O", 0.94, 0.3675, 0.2995], ["In", 0.4199, 0.1833, 0.9504], ["Hf", 0.1019, 0.708, 0.2969], ["Hf", 0.6305, 0.1343, 0.3143], ["O", 0.7163, 0.8099, 0.5811], ["Hf", 0.2646, 0.2106, 0.23], ["O", 0.8225, 0.1594, 0.9129], ["O", 0.9774, 0.0163, 0.0578], ["O", 0.1898, 0.3816, 0.1787], ["O", 0.3674, 0.3187, 0.3255], ["O", 0.8463, 0.0997, 0.6453], ["O", 0.1414, 0.4861, 0.4051], ["O", 0.4535, 0.3448, 0.6253], ["O", 0.6804, 0.9803, 0.7315], ["O", 0.2138, 0.8209, 0.7499], ["O", 0.5218, 0.1272, 0.1027], ["O", 0.6194, 0.5342, 0.7452], ["O", 0.69, 0.4937, 0.2261], ["O", 0.3119, 0.59, 0.9565], ["Hf", 0.0453, 0.3525, 0.4715], ["O", 0.1083, 0.3637, 0.6326], ["O", 0.0287, 0.7201, 0.4522], ["In", 0.8315, 0.3557, 0.9405], ["In", 0.7245, 0.1562, 0.7552], ["O", 0.0175, 0.1743, 0.5109], ["O", 0.1227, 0.0619, 0.7433], ["O", 0.4439, 0.8977, 0.4635], ["O", 0.4072, 0.4985, 0.145], ["O", 0.2456, 0.3662, 0.8355], ["O", 0.7862, 0.8, 0.3511], ["O", 0.3187, 0.9631, 0.1635], ["O", 0.558, 0.9702, 0.2639], ["O", 0.9586, 0.7756, 0.6597], ["O", 0.4113, 0.9853, 0.6921], ["O", 0.8899, 0.4686, 0.8001], ["Hf", 0.8404, 0.9215, 0.6806], ["Hf", 0.6333, 0.6948, 0.6948], ["O", 0.212, 0.9567, 0.5042], ["O", 0.4939, 0.691, 0.5973], ["O", 0.4592, 0.369, 0.9448], ["O", 0.9042, 0.9248, 0.5182], ["Hf", 0.5319, 0.9614, 0.8139], ["O", 0.0921, 0.6014, 0.7553], ["Hf", 0.278, 0.4189, 0.9999], ["Hf", 0.3811, 0.0635, 0.5318], ["In", 0.7641, 0.4414, 0.6449], ["Hf", 0.9198, 0.6501, 0.7741], ["O", 0.5746, 0.1362, 0.8636], ["O", 0.3151, 0.1525, 0.8116], ["O", 0.7622, 0.7177, 0.1073], ["O", 0.5063, 0.166, 0.4605], ["Hf", 0.3573, 0.6787, 0.1066], ["O", 0.5951, 0.3079, 0.295], ["O", 0.0239, 0.7934, 0.1547], ["In", 0.5605, 0.3975, 0.1352], ["Hf", 0.9262, 0.6709, 0.075], ["O", 0.1332, 0.0961, 0.2042]]}, "structure_after_r2scan": {"lattice_angstrom": [[11.628, -0.036, -0.25], [-0.036, 11.759, 0.118], [-0.25, 0.118, 11.369]], "sites_fractional": [["Hf", 0.7729, 0.3996, 0.3589], ["O", 0.9203, 0.9435, 0.8296], ["O", 0.0051, 0.5837, 0.2082], ["O", 0.0359, 0.2436, 0.8252], ["O", 0.5539, 0.7908, 0.8183], ["O", 0.3929, 0.7715, 0.2694], ["Hf", 0.4225, 0.6777, 0.4449], ["Hf", 0.1306, 0.0976, 0.4288], ["O", 0.7035, 0.3252, 0.7675], ["In", 0.6621, 0.7781, 0.973], ["O", 0.31, 0.249, 0.0668], ["O", 0.9725, 0.0615, 0.3482], ["In", 0.5256, 0.3884, 0.7804], ["In", 0.1782, 0.6961, 0.8825], ["O", 0.8825, 0.498, 0.0384], ["O", 0.7976, 0.6188, 0.6284], ["O", 0.7572, 0.1085, 0.1836], ["In", 0.9429, 0.1308, 0.1826], ["O", 0.9984, 0.7035, 0.9261], ["O", 0.1472, 0.2577, 0.3575], ["Hf", 0.3124, 0.9022, 0.3418], ["Hf", 0.0143, 0.4203, 0.1403], ["O", 0.2566, 0.7347, 0.4477], ["O", 0.5772, 0.7028, 0.3736], ["Hf", 0.1301, 0.9291, 0.1136], ["Hf", 0.2782, 0.4653, 0.3061], ["O", 0.7782, 0.2243, 0.3858], ["O", 0.7025, 0.0349, 0.4442], ["O", 0.9502, 0.2751, 0.0735], ["O", 0.1063, 0.4639, 0.9856], ["O", 0.771, 0.7234, 0.8387], ["O", 0.6543, 0.4144, 0.491], ["O", 0.2403, 0.6185, 0.2269], ["O", 0.2543, 0.1648, 0.5667], ["Hf", 0.4781, 0.9443, 0.1123], ["In", 0.1401, 0.8008, 0.5796], ["O", 0.3089, 0.0834, 0.3615], ["O", 0.8125, 0.5892, 0.3886], ["O", 0.1524, 0.8688, 0.2889], ["Hf", 0.1761, 0.2259, 0.714], ["Hf", 0.0, 0.0771, 0.8867], ["O", 0.1588, 0.9999, 0.9511], ["In", 0.0749, 0.43, 0.7996], ["O", 0.2352, 0.7863, 0.0397], ["O", 0.5093, 0.7696, 0.0764], ["O", 0.6323, 0.9541, 0.9921], ["Hf", 0.8666, 0.0971, 0.4785], ["Hf", 0.7044, 0.6622, 0.2734], ["O", 0.4123, 0.5104, 0.4227], ["O", 0.8832, 0.399, 0.5149], ["Hf", 0.497, 0.3451, 0.4587], ["Hf", 0.2544, 0.983, 0.8113], ["Hf", 0.6857, 0.1278, 0.0234], ["In", 0.6227, 0.8789, 0.4233], ["O", 0.4032, 0.9797, 0.9374], ["Hf", 0.8585, 0.7332, 0.4934], ["O", 0.683, 0.3035, 0.0306], ["O", 0.9362, 0.3744, 0.2964], ["In", 0.4183, 0.1841, 0.9493], ["Hf", 0.1064, 0.6995, 0.3005], ["Hf", 0.6349, 0.1361, 0.3126], ["O", 0.7138, 0.81, 0.5848], ["Hf", 0.2595, 0.209, 0.2288], ["O", 0.8211, 0.1534, 0.9111], ["O", 0.9773, 0.0128, 0.0566], ["O", 0.1907, 0.3791, 0.1729], ["O", 0.3668, 0.3147, 0.3282], ["O", 0.8504, 0.0991, 0.6546], ["O", 0.1417, 0.4935, 0.3972], ["O", 0.4603, 0.3319, 0.6246], ["O", 0.6738, 0.9839, 0.7269], ["O", 0.2115, 0.8226, 0.7508], ["O", 0.5264, 0.1245, 0.1024], ["O", 0.6206, 0.5313, 0.7465], ["O", 0.6827, 0.4987, 0.2217], ["O", 0.3092, 0.5906, 0.9574], ["Hf", 0.0438, 0.3616, 0.4639], ["O", 0.1169, 0.3729, 0.6265], ["O", 0.0254, 0.7217, 0.4522], ["In", 0.8312, 0.3509, 0.9347], ["In", 0.7184, 0.1558, 0.7486], ["O", 0.0218, 0.1877, 0.5259], ["O", 0.1146, 0.0592, 0.7374], ["O", 0.4463, 0.9111, 0.4698], ["O", 0.4054, 0.4968, 0.1466], ["O", 0.2451, 0.363, 0.8347], ["O", 0.7766, 0.8039, 0.3509], ["O", 0.3192, 0.9674, 0.1663], ["O", 0.5612, 0.9735, 0.2669], ["O", 0.9502, 0.7755, 0.6618], ["O", 0.4054, 0.9894, 0.6961], ["O", 0.8919, 0.4663, 0.7945], ["Hf", 0.8349, 0.921, 0.6821], ["Hf", 0.633, 0.6921, 0.6977], ["O", 0.2121, 0.9525, 0.5033], ["O", 0.489, 0.6912, 0.6008], ["O", 0.4623, 0.3703, 0.9477], ["O", 0.9023, 0.9298, 0.5223], ["Hf", 0.5316, 0.9613, 0.8166], ["O", 0.0879, 0.6033, 0.7492], ["Hf", 0.2773, 0.4192, 0.9989], ["Hf", 0.3906, 0.0689, 0.5329], ["In", 0.7661, 0.4431, 0.6429], ["Hf", 0.9173, 0.6476, 0.7745], ["O", 0.5704, 0.1379, 0.8598], ["O", 0.3064, 0.1524, 0.8098], ["O", 0.7638, 0.7153, 0.1113], ["O", 0.5152, 0.167, 0.4626], ["Hf", 0.3586, 0.6783, 0.1104], ["O", 0.5953, 0.3073, 0.2897], ["O", 0.0227, 0.7869, 0.1516], ["In", 0.5602, 0.3963, 0.1255], ["Hf", 0.9238, 0.6672, 0.0733], ["O", 0.1336, 0.0926, 0.2031]]}, "run_times": ["r²SCAN and HSE06 on the channel's crystal in our DFT code (8 atoms): 8 s on 16 vCPUs (Intel Xeon).", "melt, quench and vibrations of the glass with PET-MAD, 6 runs (114 atoms): 968 to 2,428 s each on 4 vCPUs (AMD EPYC, Intel Xeon).", "r²SCAN relaxation of the glass in our DFT code, 6 runs (114 atoms): 215 to 693 s each on 16 vCPUs (AMD EPYC, Intel Xeon).", "levels of the glass in our DFT code, once with HSE06 and twice with dielectric-dependent PBE0, 6 runs (114 atoms): 600 to 2,078 s each on 16 vCPUs (AMD EPYC, Intel Xeon).", "melt and quench of the insulator on the channel with PET-MAD, 10 runs (277 atoms): 1,181 to 1,720 s each on 16 vCPUs (AMD EPYC).", "r²SCAN relaxation of the stack in our DFT code, 10 runs (373 atoms): 213 to 654 s each on 16 vCPUs (AMD EPYC, Intel Xeon)."]}